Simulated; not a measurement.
{"material": "amorphous As₄₀Te₃₃Se₂₇", "nominal_atomic_percent": {"As": 40.0, "Se": 27.0, "Te": 33.0}, "how_its_cells_were_made": "A learned potential (a NEP) cooled 6 melts of about 100 atoms (starting temperature 1200 K) at 0.7 K/ps, under 0.3 GPa, and another, PET-MAD, annealed them. VASP, in r²SCAN+rVV10 without spin, then relaxed each glass's atoms and volume at 0 K. The melts were cooled under a load, which was chosen to bring six trial glasses near their measured densities. So fast a quench leaves more disorder than a real glass has, and the composition may really crystallise or unmix.", "cells": 6, "density": {"method": "The volume that VASP's r²SCAN+rVV10 gave after the learned potential's quench.", "known_error": "It was about 4% under the measured density in 32 chalcogenide glasses and films.", "g_per_cm3": 4.99}, "thermal_conductivity": {"method": "Calculated by the harmonic theory of Allen and Feldman, in r²SCAN+rVV10 without spin, by our plane-wave PAW DFT code. That relaxed each cell's atoms again at its volume, to 0.003 eV/Å, and found its force constants by perturbation theory, at 300 eV and Γ. They were interpolated to 4×4×4 wavevectors, with the long-ranged forces of the Born charges. A mode's diffusivity sums its couplings to the others by the heat flux, and we gave that sum's delta function a Gaussian's standard deviation of 0.32 to 0.34 meV, which is four spacings of the lower half of the modes. The modes have Bose–Einstein statistics, and the structure is frozen at every temperature. Anharmonicity, the long free paths of sound waves, any electrons' heat and a film's interfaces are left out.", "known_error": "It usually reads low, and it failed its check on changes. For about 35 chalcogenide glasses and films at room temperature, it gave a median of about 0.75 of the measured value, and 0.6 to 1.15 for eight in ten. Most bulk selenides read about 0.7, as did Ge₂Sb₂Te₅, the best-measured film, while one laboratory's films and two Te-rich glasses mostly read high. It followed the changes among bulk Ge–Ga–Se glasses, but among like tellurides it did worse than assuming none. Other temperatures are unchecked, and many such glasses soften or crystallise below 600 K.", "numerical_tests": "In tests on about ten chalcogenide cells, another k-point moved the value at 300 K by up to 4%, and the recommended 500 eV by about 1% at most. Leaving out the Born charges' forces lowered it by 2 to 6%. VASP's force constants, with our own sum, gave 7% more in one cell. Twice the atoms moved GeSe₂'s by −1 ± 3%.", "at_300_k_w_per_m_k": 0.134, "its_standard_error_over_the_cells": 0.004, "by_cell_at_300_k_w_per_m_k": {"1": 0.133, "2": 0.129, "3": 0.155, "4": 0.132, "5": 0.13, "6": 0.126}, "thermal_diffusivity_at_300_k_mm2_per_s": 0.105, "by_temperature_w_per_m_k": {"100 K": 0.125, "150 K": 0.13, "200 K": 0.133, "250 K": 0.134, "300 K": 0.134, "400 K": 0.135, "500 K": 0.135, "600 K": 0.135}}, "minimum_thermal_conductivity": {"method": "Cahill and Pohl's formula, for comparison, with the speeds of sound from Voigt's averages of VASP's r²SCAN+rVV10 elastic constants. For those a learned potential proposed how the ions follow a strain.", "known_error": "It reads high. For about 35 chalcogenides, the value at 300 K was a median 1.3 times the measured one, and 1.1 to 2.1 for eight in ten. Such cells' Young's moduli average about 14% under the measured ones, so the speeds are probably a little low.", "longitudinal_and_transverse_speeds_km_per_s": [2.16, 1.14], "at_300_k_w_per_m_k": 0.25, "at_high_temperature_w_per_m_k": 0.25}, "thermodynamics": {"method": "Our harmonic sums over the same r²SCAN+rVV10 modes of our DFT code, at constant volume.", "known_error": "They weren't checked against measurements. They leave out anharmonicity, expansion, the glass transition and the configurational entropy.", "heat_capacity_j_per_g_k": {"100 K": 0.2, "150 K": 0.231, "200 K": 0.245, "250 K": 0.252, "300 K": 0.257, "400 K": 0.261, "500 K": 0.263, "600 K": 0.264}, "vibrational_entropy_at_300_k_j_per_k_and_mole_of_atoms": 44.8, "zero_point_energy_mev_per_atom": 23.0}, "vibrations": {"method": "Our sums over the same harmonic r²SCAN+rVV10 modes and Allen–Feldman diffusivities of our DFT code, with the cells pooled. A participation ratio is 1 where all atoms share a mode's energy equally.", "known_error": "They weren't checked against measurements. In four cells of various glasses, VASP's wavenumbers agreed within about 5 cm⁻¹ (root mean square). So small a cell describes the lowest band poorly, and overstates a localised mode's participation ratio.", "columns": ["per cent of the modes", "their mean diffusivity in mm²/s", "per cent of the conductivity at 300 K", "their mean participation ratio at Γ", "per cent of the infrared intensity at Γ, by the Born charges of every cell"], "by_wavenumber_per_cm": {"0 to 20": [3.4, 0.421, 14.3, 0.4, 0.7], "20 to 40": [10.9, 0.261, 28.1, 0.45, 2.7], "40 to 60": [13.0, 0.18, 23.2, 0.44, 4.9], "60 to 80": [12.6, 0.13, 16.1, 0.43, 6.7], "80 to 100": [10.2, 0.085, 8.4, 0.36, 5.6], "100 to 120": [6.7, 0.046, 3.0, 0.25, 4.4], "120 to 140": [4.0, 0.022, 0.8, 0.14, 5.0], "140 to 160": [2.6, 0.013, 0.3, 0.05, 6.4], "160 to 180": [4.0, 0.012, 0.4, 0.06, 7.7], "180 to 200": [7.7, 0.021, 1.5, 0.12, 16.2], "200 to 220": [8.1, 0.021, 1.6, 0.13, 16.5], "220 to 240": [7.9, 0.017, 1.2, 0.11, 12.2], "240 to 260": [6.2, 0.014, 0.8, 0.11, 6.8], "260 to 280": [2.4, 0.005, 0.1, 0.06, 3.2], "280 to 300": [0.2, 0.002, 0.0, 0.03, 1.0]}}, "dielectric_response": {"method": "Perturbation theory in r²SCAN+rVV10 by our DFT code, on one shifted k-point, with the ions' part from the harmonic modes at Γ. One soft mode can dominate that part in a cell, so these are medians over every cell.", "known_error": "These weren't checked against measurements, and defect levels in a quenched cell's gap can inflate them. In 99 chalcogenide cells the electronic constant was a median 6% above that of a method in VASP, and the static one 9%. In every cell, the program warned that the k-points may be too few for this response.", "electronic_dielectric_constant": 12.1, "static_dielectric_constant": 19.5, "mean_born_charges_e": {"As": 1.27, "Se": -1.37, "Te": -0.41}}, "run_times": ["r²SCAN+rVV10 relaxation, perturbation theory with a field and Allen–Feldman sums in our DFT code, 6 runs (100 atoms): 954 to 1,424 s each on 16 vCPUs (AMD EPYC, Intel Xeon)."]}